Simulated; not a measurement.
{"formula": "Ca3Al2N4", "space_group": "C2/c", "property": "Seebeck coefficient against doping and temperature", "of": {"carriers": "holes"}, "method": {"name": "Boltzmann equation at a constant relaxation time, on r²SCAN's bands with spin–orbit coupling", "program": "The DFT code and BoltzTraP2 26.3.1"}, "notes": ["BoltzTraP2 interpolated the bands from 248 k-points that symmetry leaves distinct, and misses further points near the edges by about 1 meV.", "Each mass is that of one parabolic band with as many holes and the same conductivity or Seebeck coefficient.", "The values without an axis are for grains of all orientations side by side. In so low a symmetry the axes are the conductivity's principal ones, which are found anew at each doping and temperature.", "While one sign of carrier conducts, the coefficient depends on how the relaxation time changes with energy, and not on its length. The second set of values has scattering in proportion to the density of states, which in doped crystals missed measurements by more, nearly always falling short, and sometimes had the wrong sign.", "Doping only moves the Fermi level in the static crystal's bands, which is crude at 10²¹ per cm³. Phonon drag and polarons are left out, and whether the crystal can be so doped or so heated isn't calculated.", "The remaining notes are on the crystal's structure and ground state.", "The gap in r²SCAN is typically 20 to 30% too narrow, by our tests."], "caution": "Some of these results are doubtful; see the notes after them.", "structure": {"cell": {"a": 10.553, "b": 8.23, "c": 5.495, "beta": 92.14}, "sites": [["Ca", "4e", 0, 0.1014, 0.25], ["Ca", "8f", 0.1157, 0.362, 0.546], ["Al", "8f", 0.2047, 0.1187, 0.912], ["N", "8f", 0.1221, 0.319, 0.0194], ["N", "8f", 0.1632, 0.0734, 0.5817]], "relaxed_in": "r²SCAN", "starting_structure": "a measured one from the Crystallography Open Database"}, "values": {"net_doping_per_cm3": [1e+18, 1e+19, 1e+20, 1e+21], "seebeck_coefficient_microvolt_per_K": {"300 K": [569, 372, 188, 59], "600 K": [675, 477, 284, 119], "900 K": [745, 547, 351, 173]}, "seebeck_coefficient_with_scattering_by_density_of_states_microvolt_per_K": {"300 K": [500, 304, 123, 14], "600 K": [599, 401, 208, 46], "900 K": [664, 466, 270, 89]}, "seebeck_coefficient_by_axis_microvolt_per_K": {"best conducting": {"300 K": [570, 374, 190, 60], "600 K": [670, 472, 278, 105], "900 K": [728, 530, 334, 149]}, "second": {"300 K": [555, 358, 170, 32], "600 K": [663, 465, 273, 139], "900 K": [770, 572, 379, 222]}, "third": {"300 K": [595, 399, 219, 84], "600 K": [749, 552, 359, 202], "900 K": [832, 634, 437, 252]}}, "conductivity_over_relaxation_time_1e18_per_ohm_m_s": {"300 K": [0.025, 0.25, 2.4, 16], "600 K": [0.018, 0.18, 1.7, 13], "900 K": [0.012, 0.12, 1.2, 9.9]}, "conductivity_over_relaxation_time_by_axis_1e18_per_ohm_m_s": {"best conducting": {"300 K": [0.061, 0.6, 5.7, 39], "600 K": [0.043, 0.43, 4.1, 30], "900 K": [0.028, 0.28, 2.7, 21]}, "second": {"300 K": [0.012, 0.12, 1.1, 4.7], "600 K": [0.0072, 0.072, 0.67, 4.4], "900 K": [0.0051, 0.051, 0.5, 4.1]}, "third": {"300 K": [0.0038, 0.038, 0.38, 3.7], "600 K": [0.004, 0.04, 0.4, 4.0], "900 K": [0.0041, 0.041, 0.41, 4.1]}}, "fermi_level_below_the_valence_band_top_eV": {"300 K": [-0.11, -0.05, 0.02, 0.15], "600 K": [-0.28, -0.16, -0.04, 0.12], "900 K": [-0.49, -0.32, -0.13, 0.07]}, "conductivity_mass_in_electron_masses": {"300 K": [1.1, 1.1, 1.2, 1.8], "600 K": [1.6, 1.6, 1.6, 2.2], "900 K": [2.3, 2.3, 2.3, 2.9]}, "seebeck_mass_in_electron_masses": {"300 K": [1.8, 1.8, 1.9, 2.0], "600 K": [2.0, 2.0, 2.1, 2.2], "900 K": [2.3, 2.3, 2.4, 2.5]}, "highest_power_factor_over_relaxation_time_1e10_W_per_m_K2_s": {"300 K": 9.0, "600 K": 20, "900 K": 30}, "doping_at_that_power_factor_per_cm3": {"300 K": 2e+20, "600 K": 5e+20, "900 K": 1e+21}, "seebeck_coefficient_at_that_power_factor_microvolt_per_K": {"300 K": 138, "600 K": 162, "900 K": 173}, "gap_of_these_bands_eV": 2.95}, "ground_state": {"method": "r²SCAN", "program": "dft", "energy_above_hull_meV_per_atom": 0, "magnetic_order": "none"}, "notes_on_the_results": {"notes": ["The bands have a gap of 2.95 eV, against a gap of 2.96 eV without spin–orbit coupling.", "Within 0.3 eV of their top, the valence bands have maxima at Γ (one valley), at the zone-boundary point k = (1, 0, 0) (one valley, 0.22 eV lower), at the zone-boundary point k = (0.5, 0.5, −0.5) (2 valleys, 0.23 eV lower), at a point near k = (0.17, 0, −0.11) (2 valleys, 0.26 eV lower) and further off at other points. Here k is in the reciprocal axes of the conventional cell. Valleys with a barrier of under 15 meV between them count as one.", "The highest power factor is sought among the dopings of 10¹⁷ to 10²¹ per cm³ that give the coefficient the carriers' own sign, and leave the Fermi level within 0.5 eV of the gap. At 900 K it is still rising at one of those limits."], "on_the_method": {"known_error": "In our only tests with gaps over 1 eV in r²SCAN, on three oxides and TiCoSb, whose gaps reach 2.2 eV, it fell short of all 14 measured coefficients, typically by a third."}}, "run_times": {"this_property": ["r²SCAN+SOC single point with band energies, 3 runs (18 atoms, 48 k-points): from 18 s (bands at 55 k-points) to 37 s (bands at 130 k-points) on 16 vCPUs (AMD EPYC), summing to 88 s.", "BoltzTraP2, band interpolation and Boltzmann transport (18 atoms, 15 bands, 248 irreducible k-points): 6 s on 4 vCPUs (Intel Xeon).", "BoltzTraP2, band interpolation and search for valleys (18 atoms, 15 bands, 248 irreducible k-points): 3 s on 4 vCPUs (Intel Xeon).", "Together these used 24 vCPU-minutes."]}}